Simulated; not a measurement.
{"formula": "Na5H7S4O18", "space_group": "P-1", "property": "band gap", "method": {"name": "HSE06, without phonons or spin–orbit coupling, but for the values that name the coupling", "program": "dft"}, "notes": ["Coordinates of k are in the reciprocal axes of the conventional cell."], "values": {"band_gap_eV": 7.39, "gap_type": "direct", "valence_top_at": "Γ", "conduction_bottom_at": "Γ", "least_direct_gap_eV": 7.39, "band_gap_with_spin_orbit_eV": 7.39}, "structure": {"cell": {"a": 5.763, "b": 7.045, "c": 9.62, "alpha": 102.63, "beta": 98.74, "gamma": 99.98}, "sites": [["Na", "1a", 0, 0, 0], ["Na", "2i", 0.137, 0.1787, 0.3944], ["Na", "2i", 0.3591, 0.2537, 0.8063], ["H", "1f", 0.5, 0, 0.5], ["H", "2i", 0.0398, 0.6652, 0.0861], ["H", "2i", 0.1533, 0.3977, 0.0582], ["H", "2i", 0.2838, 0.5654, 0.6211], ["S", "2i", 0.2529, 0.6961, 0.3761], ["S", "2i", 0.404, 0.789, 0.8243], ["O", "2i", 0.0737, 0.8182, 0.4007], ["O", "2i", 0.1039, 0.3043, 0.9635], ["O", "2i", 0.2299, 0.5331, 0.4489], ["O", "2i", 0.2247, 0.9007, 0.7793], ["O", "2i", 0.2502, 0.6188, 0.2213], ["O", "2i", 0.3107, 0.568, 0.7272], ["O", "2i", 0.3612, 0.1359, 0.2059], ["O", "2i", 0.4093, 0.7663, 0.9702], ["O", "2i", 0.4968, 0.1683, 0.5594]], "relaxed_in": "r²SCAN", "starting_structure": "a guess, made by putting other elements into another crystal's structure, and relaxing or resizing it with learned potentials"}, "ground_state": {"method": "r²SCAN", "program": "dft", "energy_above_hull_meV_per_atom": 4, "band_gap_eV": 6.19, "magnetic_order": "none"}, "notes_on_the_results": {"notes": ["The valence bands are as high at the zone-boundary point k = (0, 0, 0.5), to within 0.01 eV.", "Spin–orbit coupling doesn't change the gap in r²SCAN on this structure, and so is taken not to change HSE06's."], "on_the_method": {"known_error": "In our tests on 19 crystals other than halides to which it gave over 6 eV, HSE06 missed the measured gap, mostly an edge of absorption, by 0.65 eV on average, and was usually too narrow."}}, "run_times": {"this_property": ["HSE06 single point with band energies (34 atoms, 18 k-points, bands at 6 k-points): 11 s on 16 vCPUs (AMD EPYC).", "r²SCAN+SOC single point with band energies (34 atoms, 30 k-points, with a search for the band edges over many further k-points): 13 s on 16 vCPUs (AMD EPYC).", "Together these used 6.4 vCPU-minutes.", "Of these, the runs added for a study of the band edges with spin–orbit coupling (methods run: r²SCAN+SOC) used 3.5 vCPU-minutes.", "A calculation may also rest on runs that weren't added for it."]}}